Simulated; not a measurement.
{"formula": "Li3Ni3IO8", "space_group": "R-3m", "property": "band gap", "method": {"name": "HSE06, without phonons or spin–orbit coupling, but for the values that name the coupling", "program": "dft", "known_error": "In our tests on 44 magnetic insulators of 3d metals, HSE06 missed the measured gap, mostly an edge of absorption, by 0.7 eV on average, and was usually too wide."}, "notes": ["Whether the gap is direct is judged in the zone of the magnetic cell, which is twice as large as the crystal's primitive cell and folds its bands.", "Excitations within a partly filled d shell can absorb light far below this gap.", "That is with the moments along c, and is only an estimate, since a magnet's band edges may be other states in the two methods.", "The remaining notes are on the crystal's structure and ground state.", "r²SCAN+U can choose the wrong magnetic order, or give one to a crystal that really has none."], "caution": "The crystal's structure or ground state is in some doubt; see the notes after the results.", "structure": {"cell": {"a": 6.016, "c": 14.534}, "sites": [["Li", "9d", 0.5, 0, 0.5], ["Ni", "9e", 0.5, 0, 0], ["I", "3a", 0, 0, 0], ["O", "6c", 0, 0, 0.2612], ["O", "18h", 0.1481, 0.8519, 0.0746]], "relaxed_in": "r²SCAN+U (U = 2.4 eV on Ni)", "starting_structure": "a calculated one from the Alexandria database"}, "values": {"band_gap_eV": 2.72, "gap_type": "direct", "least_direct_gap_eV": 2.72, "band_gap_with_spin_orbit_eV": 2.71, "sizes_of_the_largest_moments_within_atomic_spheres_μB": {"Ni": 1.7, "O": 0.14}}, "ground_state": {"method": "r²SCAN+U", "program": "dft", "energy_above_hull_meV_per_atom": 55, "band_gap_eV": 1.62, "band_gap_with_spin_orbit_eV": 1.62, "magnetic_order": "antiferromagnetic", "kind_of_order_is_decided_in_this_method": false}, "notes_on_the_results": {"notes": ["The gap with spin–orbit coupling is HSE06's, less the 0.01 eV that the coupling takes from the gap in r²SCAN+U on this structure.", "The remaining notes are on the crystal's structure and ground state.", "The magnetic order is undecided, since the lowest states are too close to rank with confidence.", "The gap depends on the order: in r²SCAN+U and on the same k-points, another state, with a net moment of 6.0 μB per formula unit, has a gap that is 0.12 eV narrower."]}, "run_times": {"this_property": ["HSE06 single point with band energies (30 atoms, 36 k-points, bands at 2 k-points, spin-polarised): 1.9 min on 16 vCPUs (Intel Xeon)."]}}